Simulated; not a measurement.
{"formula": "Sc2AgZn3", "space_group": "Fmmm", "property": "optical response and colour of a metal", "method": {"name": "r²SCAN", "program": "dft", "known_error": "In our tests on 21 metals, its reflectance near 633 nm missed the measured one by 4 percentage points in the median, but by 19 to 28 in copper, TiN and AuAl₂, and in an earlier test by 38 in VN."}, "notes": ["The spectrum is that of independent particles, without local fields or spin–orbit coupling. The free electrons' damping isn't calculated, but taken as 0.1 eV. The transitions between bands are smeared by 0.1 eV, and their lifetimes, which would smooth peaks and dips, are left out.", "A reflectance is a flat surface's at normal incidence, and the colour is that of its mirror reflection in daylight. They and ε are means over polarisations. The film is free-standing and has that mean ε, and the sunlight is AM1.5G. The sphere is far smaller than the wavelength, and a value for a range is a mean over photon energy.", "The lowest plasmon is taken as the first energy at which ε₁ rises through zero with an ε₂ under 2, or under 5 if that zero is sharp. The strongest peak of energy loss can lie far higher."], "structure": {"cell": {"a": 6.28, "b": 8.813, "c": 15.274}, "sites": [["Sc", "8f", 0.25, 0.25, 0.25], ["Sc", "8g", 0.2491, 0, 0], ["Ag", "8i", 0, 0, 0.1669], ["Zn", "8i", 0, 0, 0.3366], ["Zn", "16m", 0, 0.2453, 0.4183]], "relaxed_in": "r²SCAN", "starting_structure": "a calculated one from the Alexandria database"}, "values": {"unscreened_plasma_energy_of_free_electrons_eV": 4.78, "least_unscreened_plasma_energy_over_polarisations_eV": 3.92, "polarisation_of_plasmon_and_onset": "along a", "lowest_plasmon_eV": 6.83, "interband_onset_eV": null, "reflectance_percent": {"450 nm": 46, "550 nm": 48, "633 nm": 61, "650 nm": 62}, "permittivity_at_633_nm": {"ε1": -7.9, "ε2": 12}, "interband_ε2": {"0.5 eV": 61, "0.75 eV": 45, "1 eV": 26, "1.25 eV": 19, "1.5 eV": 20, "2 eV": 11, "3 eV": 7.8, "5 eV": 9.6}, "plasmonic_quality_−ε1/ε2_at_633_nm": 0.67, "colour_CIELAB": {"L*": 76, "a*": 6, "b*": 5, "C*": 8}, "sunlight_absorbed_by_an_opaque_piece_percent": 38, "daylight_through_a_10_nm_film_percent": 39, "width_of_hyperbolic_range_eV": 0.0, "absorption_of_a_small_sphere_in_water_um2_per_um3": {"400 to 700 nm": 25, "700 to 1350 nm": 6.0}, "mean_interband_ε2_from_800_to_2500_nm": 31}, "ground_state": {"method": "r²SCAN", "program": "dft", "energy_above_hull_meV_per_atom": 34, "magnetic_order": "none"}, "notes_on_the_results": {"notes": ["The free electrons' plasma energy is 4.78 eV (6.1 along a, 3.9 along b and 4.0 along c). The plasmon is given for light polarised along a, where the crystal conducts best. That polarisation's ε₁ first rises through zero at 3.47 eV, but with an ε₂ of 5.9 that is too damped to count as a plasmon. The lowest zero that is sharp, or has little loss, is the plasmon at 6.83 eV. By axis, the lowest plasmons are: 6.83 eV (a zero at 3.47 eV is too damped) along a, none under 8 eV (a zero at 2.28 eV is too damped) along b and none under 8 eV (a zero at 2.28 eV is too damped) along c.", "Up to 8 eV, the mean ε₂ of the transitions between bands has a local peak of 10 at 4.8 eV. For light polarised along a, the ε₂ of the transitions between bands is already over 1 at 0.3 eV, the lowest energy that is looked at, so no onset is given. A clear window, in which it stays under 1 just above the plasmon, is looked for only where the plasmon lies under 5 eV.", "At 633 nm, by axis, ε is −13 + 17i along a, −5.6 + 9.1i along b and −5.3 + 9.3i along c. Depending on the polarisation, it reflects 69% along a, 57% along b and 56% along c, a contrast of 13 points.", "Between 0.5 and 5 eV, a small sphere of it in water absorbs with its most prominent peak at 3.16 eV, where its cross-section for each volume is 41 μm² per μm³ and ε is −2.2 + 5.3i for the polarisation that absorbs most. By 5 eV that cross-section has risen further, to 53. The sphere's plasmon needs ε₁ near −3.5 and a small ε₂.", "From 2.29 eV to 3.47 eV, ε₁ is negative for one polarisation and positive for another, and that is the widest of several such stretches. But to count as hyperbolic it has to be larger in size than ε₂ in both, and no such range is 0.05 eV wide. Within that stretch it comes nearest at 3.00 eV, where ε is −4.0 + 5.8i along a, 1.5 + 8.8i along b and 1.4 + 9.1i along c."]}, "run_times": {"this_property": ["r²SCAN single point with independent-particle optics (12 atoms, 300 k-points, 150-point k-mesh for the optics, 164 bands, k·p interpolation between the k-points): 2.3 min on 4 vCPUs (AMD EPYC)."]}}